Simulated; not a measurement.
{"formula": "Ba4Nb2O9", "space_group": "P6_3/m", "property": "point defect", "of": {"defect": "interstitial Ba"}, "method": {"name": "r²SCAN supercell at one k-point, searched from several starting structures in PBEsol, corrected for its size, and set against HSE06's band edges", "program": "VASP 6.6.1, with our DFT code for the band edges and the permittivity, and pydefect 0.10.1 for the correction", "known_error": "This sort of defect wasn't checked systematically, but donors' levels deeper than 0.1 eV were 0.4 eV from measured ones on average, and anion vacancies' 0.6 eV; formation energies were 0.5 eV off for Schottky and Frenkel pairs, nearly all in halides, and a like calculation of neutral oxygen vacancies was 0.8 eV off."}, "notes": ["Charges from +2 to −2 were calculated, in a supercell of 90 atoms whose images lie 10.5 Å apart. There, at one mean-value k-point, away from Γ, VASP relaxed ten defect structures with PBEsol, and then, with r²SCAN, the best at each charge that the defect held. A relaxation stops, often at its first step in the second functional, once it is predicted to gain under 4 meV more in the first or 8 meV in the second, and that gain is counted. One that runs out of steps may have up to 50 meV left. The size correction (after Kumagai and Oba) uses a static permittivity of 13 to 21 by axis.", "Only its likeliest places were calculated, so a lower one may have been missed. Only the nearest neighbours are listed, so longer bonds may be left out.", "The remaining notes are on the crystal's structure and ground state.", "In a wide-gap oxide of Ti, V, Nb, Ta, Mo or W, the gap in r²SCAN is typically 0 to 15% below the measured edge of absorption, by our tests."], "caution": "Some of these results are doubtful; see the notes after them.", "structure": {"cell": {"a": 6.089, "c": 16.547}, "sites": [["Ba", "2a", 0, 0, 0.25], ["Ba", "2b", 0, 0, 0], ["Ba", "4f", "1/3", "2/3", 0.1351], ["Nb", "4f", "1/3", "2/3", 0.6591], ["O", "6h", 0.4733, 0.0431, 0.25], ["O", "12i", 0.1101, 0.3553, 0.6088]], "relaxed_in": "r²SCAN", "starting_structure": "a calculated one from the Materials Project"}, "values": {"stable_charges": null, "transition_levels": null, "formation_energy_with_fermi_level_at_valence_band_top_eV": null, "formation_energy_with_fermi_level_in_mid_gap_eV": null}, "ground_state": {"method": "r²SCAN", "program": "our DFT code", "energy_above_hull_meV_per_atom": 0, "magnetic_order": "none"}, "notes_on_the_results": {"notes": ["The band edges are HSE06's, by our DFT code, 5.2 eV apart. Aligned by the mean electrostatic potential, HSE06's valence-band top lies 0.73 eV below r²SCAN's, and its conduction-band bottom 0.36 eV above r²SCAN's, whose gap is 4.07 eV with the supercell's settings. Unless it is said below, a deep level stays put while those edges move, so its depth changes by that edge's shift.", "The defect's levels aren't settled, since at a charge of 0 a run didn't finish or didn't settle, and at a charge of −1 and −2 the whole cell rearranged. Started from the same rearrangement, the perfect supercell gains nothing that matters in PBEsol, so the rearrangement is the defect's own, and reaches too far for this cell.", "The study goes on without counting those runs of the defect, so none of the numbers below is settled. That leaves no calculated state at a charge of −1 and −2, though one there may be stable. It may lie far lower, so any formation energy below may be far too high, and any charge beyond those that were calculated is a guess. As the Fermi level rises through the gap, the defect's charge goes from +2 to +1, then 0. (+2/+1) lies 3.49 eV above the valence-band top and 1.66 eV below the conduction-band bottom: its electron traps itself on a pair of Nb that were 2.95 Å apart. That comes from the closed shell's own orbital, counted from the band edge, which avoids the self-interaction that spreads such a carrier. This level moves with that edge, so HSE06's shift is no part of its depth. (+1/0) isn't settled: it comes out 3.93 eV above the valence-band top and 1.22 eV below the conduction-band bottom, but would move towards the trapped electron's level by as much as that one is too deep. The crossing (+2/0) doesn't depend on that, and lies 3.71 eV above the valence-band top.", "At a charge of +2, it has 6 O at 2.67 to 2.81 Å, 1 Ba at 3.10 Å and 1 Nb at 3.22 Å, and 2 Ba atoms have moved 1.1 Å away from it. At a charge of 0, it has 6 O at 2.55 to 3.01 Å and 1 Nb at 3.05 Å, and one Ba atom has moved 1.3 Å away from it. At a charge of +1 the defect has the trapped electron. It is shared by two Nb, which close from 2.95 to 2.78 Å and hold 48% and 20% of its orbital. Farther out, one Ba at 3.22 Å moves most, by 0.19 Å.", "Formation energy, not settled: 0.69 eV with the Fermi level in mid-gap (−4.46 eV at the valence-band top and 2.96 eV at the conduction-band bottom), under the conditions of growth that favour the defect most, with a chemical potential, counted from the element at 0 K, of −1.01 eV for Ba, in equilibrium with solid Ba₆Nb₂O₁₁ (structure by analogy) and solid BaNbO₃ from the Materials Project. Under the conditions that favour it least, it costs 3.66 eV more. Where the energy is below zero, the defect would form until it had moved the Fermi level.", "At a charge of +1 the defect can capture a hole from the valence-band top, which frees 3.49 eV. Its luminescence isn't settled, since its levels aren't, so these numbers are only for information. The atoms then move, by 3.8 amu^½ Å in mass-weighted distance, and give 1.04 eV to phonons, so the emission peaks at 2.45 eV. Of that relaxation, 0.32 eV is the correction for the cell's size, mostly for the ions' polarisation beyond it. The motion and its forces are only those within the cell. By the forces that set off that motion, the phonons' mean energy is 65 meV, and so the Huang–Rhys factor is 16. That makes the band 0.61 eV wide at half its height in the cold, and 0.66 eV at 300 K. The two states' parabolas cross 1.4 eV up, which is the classical barrier to capture without light. Any error in HSE06's gap passes into these energies.", "At a charge of 0, −1 and −2 at least one starting structure didn't settle, or rearranged the whole cell, and is left out.", "These further numbers aren't settled. States at a charge of −1 and −2 aren't counted, since the whole cell rearranged. If they are counted, then by r²SCAN's own states, at +2, +1, 0, −1 and −2, without the trapped one, (0/−2) lies 0.74 eV below the conduction-band bottom, and the uncounted state at a charge of −1 misses being stable by 0.03 eV."]}, "run_times": {"this_property": ["Our DFT code, r²SCAN single point (30 atoms, 32 k-points): 15 s on 4 vCPUs (AMD EPYC).", "Our DFT code, HSE06 single point with band energies (30 atoms, 18 k-points, bands at 1 k-point): 1.8 min on 16 vCPUs (AMD EPYC).", "Our DFT code, r²SCAN single point with band energies (30 atoms, 50 k-points, bands at 4 k-points): 17 s on 4 vCPUs (AMD EPYC).", "Our DFT code, r²SCAN DFPT Γ-point phonons, permittivity and Born charges with their ground state (30 atoms, 32 k-points, further k-points of its own for the field's response): 1.8 min on 16 vCPUs (AMD EPYC).", "pydefect, finite-size charge corrections, 16 runs: 2 to 13 s each on 4 vCPUs, summing to 66 s.", "Its runs, timed or not, include those on the perfect crystal, and any on an element, but not those behind its hull of competing phases."]}}